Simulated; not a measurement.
{"material": "amorphous HfO₂", "defect": "P in place of Hf", "method": "These results are calculated by density functional theory, in the hybrid HSE06 unless a key names another functional. The film is modelled by 6 periodic cells, with no surface, which were chosen from 12 for a low energy and a wide gap. First the learned potential PET-MAD-S 1.6 quenched them from the melt at about 70 K/ps, with springs to keep hot anions from pairing. r²SCAN then aged each by keeping whichever of over 100 local disturbances lowered it, and r²SCAN+rVV10 relaxed it to zero stress. Plain r²SCAN then relaxed its atoms once more. Each site is a random Hf atom of a cell. The film only relaxes about the defect, and isn't melted or annealed with it, so an impurity that was there during growth may be bonded otherwise. Our plane-wave PAW DFT code relaxed each charge at fixed volume and spin, first in r²SCAN (500 eV) from distorted starts and from the neighbouring charges' structures, and then in HSE06 (450 eV) from the best of those, at Γ. Spin–orbit coupling and zero-point motion are left out. Charged cells have Kumagai and Oba's correction, and vertical levels that of Gake et al., both in our own code, with the film's dielectric constants from perturbation theory in r²SCAN, at Γ in one to three of its cells.", "known_error": "In our tests, mostly on vacancies, H and main-group guests in oxides and nitrides, a site's thermodynamic level in HSE06 moved by 0.05 eV in VASP at the same structures (root mean square), by 0.2 in a cell four times as large, and by 0.2 with 60% more starts, which moved a mean of six sites by 0.1. Most hardly moved, and a few by 1 eV or more. Those starts moved HSE06's vertical levels by 0.4 eV, and formation energies in both HSE06 and r²SCAN by 0.2, apart from two sites in Si₃N₄. Where we compared them, HSE06's gaps of such cells lay from about 1.5 eV under measured ones (SiO₂ and AlN) to about 1 over (Nb₂O₅), so whether a level near an edge is in a real film's gap isn't settled.", "check_against_measurements": "In HSE06, eleven vertical levels in amorphous oxides were 0.9 eV from measured absorption, photoemission and detrapping energies (root mean square), which misses our bar of 0.6, though an absorption also has the attraction that these leave out. The error in a change was 1.2 eV, against 2.1 for predicting none. HSE06's thermodynamic levels in two silicate glasses failed against redox potentials in melts: under 80% of pairs were in order, and changes were worse than predicting none. A melt compensates each charge and these cells don't, and the errors follow the defect's charge, by about 1 eV for each unit.", "definitions": "A level is the Fermi level at which two relaxed charges are equal in energy, whatever barrier lies between them. A vertical level keeps the atoms of its first charge, and has no attraction between electron and hole. Each method's edges are its own highest filled and lowest empty levels of the same cell with nothing added. They can be tail states, and they and the film's own traps can lie on the miscoordinated atoms that a fast quench leaves. U is the level at which a charge gains an electron less that at which it loses one. It is given only at sites where every carrier is on or beside the defect, and the spin on the P changes in both steps with no bond between anions made or broken, so its mean needn't be the difference of the mean levels. A carrier counts as spread if under about half of it lies in a sphere of 15 atoms' volume. So small a cell can't hold a shallow, hydrogen-like state. A state with no unpaired electron is spin-restricted. Each method has its own state of each charge, which is the lowest that it found, except that one with a spread carrier has to be 0.7 eV lower to count, and one with a carrier trapped elsewhere 0.5 eV. Charges that weren't tried can be lower, as the film itself can trap further carriers. A bond is any contact within 0.45 Å of the covalent radii's sum that no third atom bridges at over 80°. Formation energies have the Fermi level at the method's own valence edge, and exchange atoms with black P and hcp Hf. They leave out what the glass itself gained, where undoing the defect shows a gain. If the P held all the change, its formal valence would be the charge plus 4. An atom's spin or share is that in its Voronoi cell.", "charges_tried": ["+1", "0", "−1"], "site": "5 of 6", "place_angstrom": [8.52, 8.48, 0.38], "bonds_of_the_Hf_that_was_there_in_r2scan": "O at 2.09, O at 2.10, O at 2.11, O at 2.12, O at 2.14, O at 2.16, O at 2.22 Å", "the_host_cells_atoms_by_number_of_bonds_in_r2scan": {"Hf": {"5": 1, "6": 17, "7": 16, "8": 1, "9": 1}, "O": {"2": 2, "3": 48, "4": 22}}, "structure_before_relaxing_made_from_the_r2scan_host": {"lattice_angstrom": [[11.121, 0.202, -0.323], [0.203, 11.042, -0.149], [-0.323, -0.149, 10.817]], "positions_angstrom": {"Hf1": [4.98, 5.27, 3.17], "Hf2": [10.66, 5.91, 9.07], "Hf3": [10.78, 9.32, 4.62], "Hf4": [8.72, 0.39, 9.89], "Hf5": [2.32, 7.56, 9.04], "Hf6": [1.1, 0.61, 3.82], "Hf7": [5.89, 2.84, 9.09], "Hf8": [9.4, 3.11, 7.99], "Hf9": [2.0, 3.44, 8.98], "Hf10": [10.93, 4.09, 4.29], "Hf11": [3.6, 10.79, 1.56], "Hf12": [7.27, 9.58, 3.83], "Hf13": [7.41, 6.51, 8.43], "Hf14": [3.95, 2.83, 0.96], "Hf15": [3.06, 3.45, 5.33], "Hf16": [5.07, 8.08, 0.46], "Hf17": [4.77, 7.04, 6.09], "Hf18": [9.9, 5.91, 1.85], "Hf19": [1.32, 6.04, 6.31], "Hf20": [1.15, 1.34, 0.29], "Hf21": [9.69, 2.65, 1.61], "Hf22": [2.74, 8.35, 3.7], "Hf23": [10.43, 8.99, 8.41], "Hf24": [6.66, 0.23, 1.15], "Hf25": [2.11, 5.66, 0.87], "Hf26": [8.87, 1.4, 5.24], "Hf27": [3.83, 10.67, 5.91], "Hf28": [0.79, 0.04, 7.75], "Hf29": [7.2, 9.42, 6.94], "Hf30": [5.41, 1.33, 4.02], "Hf31": [6.93, 5.32, 0.62], "Hf32": [4.43, 10.72, 9.2], "Hf33": [6.43, 3.91, 5.71], "Hf34": [0.59, 8.79, 1.26], "Hf35": [8.18, 6.65, 5.09], "O36": [8.67, 4.35, 1.07], "O37": [10.14, 7.97, 1.64], "O38": [5.57, 1.1, 10.1], "O39": [9.6, 5.77, 3.84], "O40": [1.12, 7.64, 5.08], "O41": [0.56, 7.69, 10.29], "O42": [5.56, 6.47, 1.66], "O43": [5.19, 10.17, 0.38], "O44": [9.01, 8.42, 4.2], "O45": [1.25, 2.38, 4.8], "O46": [3.94, 3.25, 9.78], "O47": [5.96, 7.8, 7.59], "O48": [0.91, 9.47, 3.23], "O49": [6.46, 4.76, 9.46], "O50": [1.7, 5.43, 9.55], "O51": [2.92, 0.15, 7.9], "O52": [0.31, 6.98, 7.92], "O53": [10.58, -0.02, 9.11], "O54": [3.12, 10.57, 3.61], "O55": [3.07, 6.75, 7.3], "O56": [9.07, 7.45, 9.44], "O57": [3.5, 6.95, 0.02], "O58": [9.49, 2.67, 3.74], "O59": [3.82, 1.52, 5.39], "O60": [0.0, 3.83, 8.78], "O61": [4.81, 3.33, 3.99], "O62": [5.56, 10.47, 4.6], "O63": [1.73, 7.18, 2.15], "O64": [0.06, 5.55, 0.54], "O65": [4.97, 1.23, 2.02], "O66": [7.13, 9.21, 1.81], "O67": [4.55, 5.03, 5.66], "O68": [10.21, 1.58, 6.78], "O69": [8.44, 3.38, 6.28], "O70": [6.57, 8.01, 5.03], "O71": [6.51, 7.24, 10.26], "O72": [10.36, 2.31, -0.39], "O73": [5.53, 10.49, 7.42], "O74": [10.8, 5.14, 6.0], "O75": [7.87, 2.03, 8.84], "O76": [2.0, 3.34, 0.27], "O77": [7.16, 0.42, 3.14], "O78": [8.53, 7.67, 6.91], "O79": [7.39, 10.06, 10.35], "O80": [1.75, 4.89, 4.66], "O81": [3.7, 8.69, 5.56], "O82": [8.36, -1.0, 8.35], "O83": [6.99, 5.67, 6.59], "O84": [2.42, 1.56, 2.18], "O85": [3.38, 4.58, 2.01], "O86": [4.05, 6.82, 4.01], "O87": [1.18, 1.61, 9.02], "O88": [6.84, 5.29, 4.09], "O89": [5.77, 3.83, 1.31], "O90": [3.92, 8.78, 2.04], "O91": [2.39, 3.99, 7.09], "O92": [8.87, 5.04, 8.53], "O93": [8.27, 1.39, 0.86], "O94": [10.12, 9.84, -0.04], "O95": [8.08, 10.58, 5.48], "O96": [11.11, 1.24, 1.8], "O97": [1.44, 9.28, 8.47], "O98": [1.82, 10.35, 0.72], "O99": [5.49, 3.0, 7.24], "O100": [10.67, 9.74, 6.53], "O101": [1.69, 10.79, 5.66], "O102": [6.91, 2.06, 5.01], "O103": [10.45, 11.26, 4.11], "O104": [3.31, 0.96, -0.1], "O105": [8.13, 6.72, 1.45], "O106": [3.96, 8.71, 9.39], "O107": [11.02, 4.19, 2.27], "P108": [8.52, 8.48, 0.38]}}, "gap_in_hse06_ev": 5.72, "gap_in_r2scan_ev": 4.56, "levels": [{"charges": "+1/0", "above_valence_edge_in_hse06_ev": 4.7, "below_conduction_edge_in_hse06_ev": 1.02, "above_valence_edge_in_r2scan_ev": 3.78}, {"charges": "0/−1", "above_valence_edge_in_hse06_ev": 2.06, "below_conduction_edge_in_hse06_ev": 3.66, "above_valence_edge_in_r2scan_ev": 1.37}, {"charges": "+1/−1", "above_valence_edge_in_hse06_ev": 3.38, "below_conduction_edge_in_hse06_ev": 2.34, "above_valence_edge_in_r2scan_ev": 2.57}], "vertical_levels": [{"from_charge": "0", "to_charge": "+1", "above_valence_edge_in_hse06_ev": 0.58, "below_conduction_edge_in_hse06_ev": 5.13}, {"from_charge": "0", "to_charge": "−1", "above_valence_edge_in_hse06_ev": 4.01, "below_conduction_edge_in_hse06_ev": 1.71}, {"from_charge": "−1", "to_charge": "0", "above_valence_edge_in_hse06_ev": 0.54, "below_conduction_edge_in_hse06_ev": 5.18}], "u_by_charge_in_hse06_ev": {"0": -2.64}, "states_in_hse06": [{"charge": "+1", "unpaired_electrons": 0, "lowest_of_the_charges_tried_at_fermi_levels": "below 3.38 eV", "formation_energy_in_r2scan_ev": 2.9, "correction_included_in_hse06_ev": -0.08, "bonds_of_the_added_P": "O at 1.52, O at 1.55, O at 1.55, O at 1.56 Å", "unpaired_electrons_tried_in_either_method": [0], "starts": {"HSE06": 1, "r²SCAN": 13}, "largest_force_ev_per_angstrom": 0.043, "relaxed_positions_of_atoms_that_moved_over_0.15_angstrom": {"Hf1": [5.05, 5.37, 3.27], "Hf2": [10.69, 6.05, 9.36], "Hf3": [10.62, 8.9, 3.75], "Hf4": [8.64, 0.82, 9.74], "Hf8": [9.23, 3.87, 7.64], "Hf9": [1.84, 3.38, 9.06], "Hf10": [10.63, 3.95, 4.52], "Hf12": [7.04, 9.38, 3.89], "Hf13": [6.95, 6.33, 8.14], "Hf14": [4.06, 2.72, 0.87], "Hf15": [2.7, 3.35, 5.38], "Hf17": [4.49, 7.16, 6.16], "Hf18": [10.07, 5.92, 1.9], "Hf19": [0.71, 6.51, 6.26], "Hf23": [10.08, 9.12, 7.61], "Hf24": [6.8, -0.06, 1.27], "Hf25": [2.38, 5.65, 0.88], "Hf26": [8.98, 1.02, 5.26], "Hf27": [3.88, 10.86, 5.78], "Hf28": [0.93, 0.16, 7.68], "Hf29": [6.97, 9.42, 7.0], "Hf30": [5.79, 1.46, 4.02], "Hf31": [7.01, 5.12, 0.56], "Hf33": [6.11, 4.0, 5.77], "Hf34": [0.34, 9.17, 0.84], "Hf35": [8.41, 6.65, 5.23], "O36": [8.67, 4.43, 1.33], "O37": [10.54, 7.98, 1.88], "O38": [6.02, 0.85, 9.82], "O39": [9.75, 5.85, 3.87], "O40": [1.19, 7.69, 4.69], "O41": [0.91, 7.59, 10.65], "O42": [5.83, 6.35, 1.56], "O43": [5.38, 10.16, 0.19], "O44": [8.67, 8.19, 3.81], "O45": [1.09, 2.4, 4.56], "O46": [3.87, 3.09, 9.67], "O47": [5.67, 7.95, 7.71], "O48": [1.02, 9.51, 2.83], "O49": [6.34, 4.85, 9.44], "O52": [0.16, 7.08, 8.2], "O53": [10.06, 0.02, 6.98], "O55": [2.62, 6.83, 7.14], "O56": [9.46, 7.92, 9.87], "O57": [3.78, 6.78, -0.16], "O58": [9.33, 2.42, 3.71], "O59": [3.97, 1.75, 5.04], "O60": [-0.15, 3.98, 8.83], "O61": [5.7, 3.44, 3.67], "O63": [2.24, 6.76, 2.41], "O64": [0.28, 5.47, 0.75], "O65": [5.16, 1.13, 2.01], "O66": [6.46, 9.11, 2.02], "O67": [4.16, 4.74, 5.11], "O68": [9.93, 2.66, 6.15], "O69": [7.75, 4.93, 6.66], "O70": [6.53, 8.07, 5.36], "O71": [6.83, 7.7, 9.98], "O73": [5.44, 10.64, 7.29], "O74": [10.13, 5.4, 6.18], "O75": [8.03, 2.48, 8.64], "O77": [7.37, 0.26, 3.21], "O78": [8.32, 7.67, 7.21], "O79": [8.17, 9.38, 11.3], "O80": [1.27, 4.84, 5.26], "O81": [3.55, 8.9, 5.59], "O82": [8.13, -0.91, 8.51], "O83": [5.48, 5.61, 7.0], "O85": [3.75, 4.48, 1.91], "O86": [4.34, 7.07, 4.09], "O87": [0.91, 1.5, 9.16], "O88": [6.84, 5.62, 4.36], "O89": [6.04, 3.42, 0.62], "O90": [3.81, 8.76, 1.78], "O91": [2.3, 3.02, 7.2], "O92": [8.8, 5.5, 8.94], "O93": [8.28, 1.24, 0.79], "O94": [10.74, 10.78, -0.8], "O95": [8.07, 10.32, 5.53], "O97": [1.02, 9.35, 8.27], "O98": [1.94, 10.4, 0.57], "O100": [10.33, 8.26, 5.76], "O101": [1.77, 11.15, 5.62], "O102": [7.15, 2.09, 5.39], "O103": [10.5, 10.91, 4.02], "O104": [3.49, 0.95, -0.14], "O105": [8.49, 6.89, 0.84], "O106": [3.74, 8.83, 9.42], "O107": [10.89, 4.09, 2.46], "P108": [8.49, 8.13, -0.09]}}, {"charge": "0", "unpaired_electrons": 1, "carriers": "on or beside the defect", "formation_energy_in_r2scan_ev": 6.67, "bonds_of_the_added_P": "O at 1.53, O at 1.56, O at 1.58 Å", "atoms_with_most_spin": [{"atom": "P108", "spin": 0.47}, {"atom": "O71", "spin": 0.19, "from_the_added_atom_angstrom": 2.2, "bonds": "Hf at 2.08, Hf at 2.11, Hf at 2.22 Å"}, {"atom": "O56", "spin": 0.1, "from_the_added_atom_angstrom": 1.6, "bonds": "P at 1.58, Hf at 2.34, Hf at 2.38, Hf at 2.50 Å"}], "other_minima": [{"uncorrected_energy_over_this_in_hse06_ev": 0.31, "unpaired_electrons": 1}], "unpaired_electrons_tried_in_either_method": [1], "starts": {"HSE06": 2, "r²SCAN": 25}, "largest_force_ev_per_angstrom": 0.027, "relaxed_positions_of_atoms_that_moved_over_0.15_angstrom": {"Hf1": [5.05, 5.35, 3.3], "Hf2": [10.74, 6.05, 9.34], "Hf3": [10.62, 8.94, 3.75], "Hf4": [8.61, 0.8, 9.79], "Hf8": [9.19, 3.87, 7.68], "Hf9": [1.84, 3.36, 9.07], "Hf10": [10.61, 4.0, 4.52], "Hf12": [7.05, 9.41, 3.89], "Hf13": [6.93, 6.39, 8.21], "Hf14": [4.06, 2.74, 0.85], "Hf15": [2.69, 3.34, 5.4], "Hf17": [4.54, 7.24, 6.18], "Hf19": [0.74, 6.53, 6.25], "Hf20": [1.04, 1.34, 0.44], "Hf21": [9.58, 2.69, 1.71], "Hf23": [10.11, 9.12, 7.6], "Hf24": [6.77, -0.06, 1.24], "Hf25": [2.36, 5.67, 0.92], "Hf26": [8.99, 1.06, 5.27], "Hf27": [3.89, 10.9, 5.78], "Hf28": [0.94, 0.18, 7.69], "Hf29": [7.0, 9.48, 6.99], "Hf30": [5.81, 1.47, 4.02], "Hf31": [6.97, 5.29, 0.42], "Hf33": [6.11, 4.01, 5.8], "Hf34": [0.4, 9.14, 0.83], "Hf35": [8.4, 6.64, 5.25], "O36": [8.59, 4.55, 1.31], "O37": [10.52, 8.04, 1.88], "O38": [6.08, 0.78, 9.89], "O39": [9.72, 5.88, 3.85], "O40": [1.18, 7.73, 4.69], "O41": [1.01, 7.55, 10.68], "O42": [5.81, 6.35, 1.68], "O43": [5.34, 10.11, 0.21], "O44": [8.67, 8.21, 3.83], "O45": [1.07, 2.44, 4.54], "O46": [3.85, 3.07, 9.63], "O47": [5.72, 8.05, 7.74], "O48": [1.03, 9.54, 2.82], "O49": [6.53, 4.64, 9.3], "O52": [0.22, 7.08, 8.18], "O53": [10.1, 0.03, 6.95], "O55": [2.66, 6.85, 7.13], "O56": [9.71, 8.09, 9.84], "O57": [3.77, 6.75, -0.12], "O58": [9.3, 2.48, 3.72], "O59": [3.97, 1.77, 5.02], "O60": [-0.16, 3.98, 8.83], "O61": [5.74, 3.45, 3.68], "O62": [5.57, 10.64, 4.61], "O63": [2.22, 6.77, 2.45], "O64": [0.26, 5.5, 0.75], "O65": [5.16, 1.15, 2.0], "O66": [6.47, 9.12, 2.03], "O67": [4.17, 4.69, 5.14], "O68": [9.92, 2.71, 6.16], "O69": [7.76, 4.92, 6.66], "O70": [6.51, 8.13, 5.37], "O71": [6.26, 7.02, 10.12], "O72": [10.27, 2.42, -0.25], "O73": [5.48, 10.71, 7.3], "O74": [10.14, 5.44, 6.16], "O75": [8.06, 2.39, 8.6], "O77": [7.36, 0.27, 3.19], "O78": [8.32, 7.69, 7.2], "O79": [7.94, 9.38, 10.99], "O80": [1.27, 4.86, 5.26], "O81": [3.55, 8.95, 5.61], "O82": [8.19, -0.89, 8.48], "O83": [5.48, 5.67, 7.02], "O85": [3.71, 4.47, 1.95], "O86": [4.31, 7.05, 4.14], "O87": [0.88, 1.49, 9.19], "O88": [6.82, 5.65, 4.42], "O89": [5.98, 3.54, 0.56], "O90": [3.77, 8.77, 1.82], "O91": [2.25, 2.96, 7.2], "O92": [8.85, 5.59, 8.91], "O94": [10.75, 10.86, -0.66], "O95": [8.09, 10.36, 5.51], "O97": [1.0, 9.38, 8.31], "O98": [1.96, 10.42, 0.55], "O100": [10.35, 8.27, 5.76], "O101": [1.78, 11.2, 5.62], "O102": [7.16, 2.1, 5.4], "O103": [10.5, 10.94, 4.02], "O104": [3.54, 0.95, -0.14], "O105": [8.58, 6.98, 0.62], "O106": [3.72, 8.82, 9.39], "O107": [10.84, 4.16, 2.45], "P108": [8.56, 8.15, -0.41]}}, {"charge": "−1", "unpaired_electrons": 0, "carriers": "on or beside the defect", "lowest_of_the_charges_tried_at_fermi_levels": "above 3.38 eV", "formation_energy_in_r2scan_ev": 8.04, "correction_included_in_hse06_ev": 0.24, "bonds_of_the_added_P": "O at 1.59, O at 1.61, O at 1.61, Hf at 2.81 Å", "unpaired_electrons_tried_in_either_method": [0, 2], "starts": {"HSE06": 1, "r²SCAN": 41}, "largest_force_ev_per_angstrom": 0.031, "relaxed_positions_of_atoms_that_moved_over_0.15_angstrom": {"Hf1": [4.98, 5.35, 3.35], "Hf2": [10.77, 6.1, 9.35], "Hf3": [10.66, 9.0, 3.82], "Hf4": [8.63, 0.77, 9.86], "Hf8": [9.12, 3.83, 7.81], "Hf9": [1.83, 3.37, 9.09], "Hf10": [10.6, 4.09, 4.52], "Hf11": [3.75, 10.76, 1.51], "Hf12": [7.11, 9.45, 3.91], "Hf13": [6.99, 6.45, 8.34], "Hf14": [4.04, 2.71, 0.86], "Hf15": [2.67, 3.32, 5.44], "Hf16": [5.21, 8.0, 0.59], "Hf17": [4.61, 7.28, 6.25], "Hf19": [0.81, 6.6, 6.28], "Hf20": [1.04, 1.3, 0.45], "Hf21": [9.63, 2.75, 1.73], "Hf23": [10.21, 9.19, 7.66], "Hf24": [6.84, -0.09, 1.25], "Hf25": [2.33, 5.66, 0.97], "Hf26": [9.03, 1.13, 5.31], "Hf27": [3.94, 10.92, 5.79], "Hf28": [1.01, 0.24, 7.69], "Hf29": [7.09, 9.5, 7.02], "Hf30": [5.84, 1.49, 4.0], "Hf31": [6.93, 5.25, 0.42], "Hf33": [6.12, 4.02, 5.83], "Hf34": [0.39, 9.14, 0.86], "Hf35": [8.34, 6.61, 5.28], "O36": [8.6, 4.55, 1.23], "O37": [10.51, 8.06, 1.94], "O38": [6.13, 0.74, 9.91], "O39": [9.42, 5.73, 3.76], "O40": [1.2, 7.7, 4.66], "O41": [1.03, 7.56, 10.74], "O42": [5.84, 6.32, 1.77], "O43": [5.41, 10.07, 0.23], "O44": [8.74, 8.23, 3.95], "O45": [1.07, 2.48, 4.52], "O46": [3.84, 3.07, 9.63], "O47": [5.77, 8.12, 7.8], "O48": [1.04, 9.56, 2.85], "O49": [6.76, 4.51, 9.29], "O52": [0.3, 7.14, 8.22], "O53": [10.16, 0.14, 6.98], "O55": [2.73, 6.88, 7.19], "O56": [9.79, 8.16, 9.83], "O57": [3.72, 6.77, -0.02], "O58": [9.33, 2.52, 3.73], "O59": [4.0, 1.78, 5.02], "O60": [-0.16, 4.02, 8.8], "O61": [5.75, 3.47, 3.68], "O62": [5.6, 10.66, 4.58], "O63": [2.28, 6.76, 2.5], "O64": [0.23, 5.54, 0.76], "O65": [5.19, 1.13, 2.0], "O66": [6.58, 9.09, 2.05], "O67": [4.16, 4.66, 5.2], "O68": [9.9, 2.84, 6.19], "O69": [7.84, 4.87, 6.64], "O70": [6.5, 8.18, 5.39], "O71": [5.95, 6.71, 10.09], "O72": [10.28, 2.43, -0.24], "O73": [5.54, 10.73, 7.29], "O74": [10.19, 5.67, 6.03], "O75": [8.07, 2.28, 8.59], "O77": [7.39, 0.29, 3.2], "O78": [8.37, 7.72, 7.15], "O79": [8.1, 9.5, 10.99], "O80": [1.3, 4.88, 5.33], "O81": [3.57, 8.97, 5.63], "O82": [8.27, -0.85, 8.49], "O83": [5.57, 5.72, 7.08], "O85": [3.7, 4.44, 1.97], "O86": [4.3, 7.05, 4.22], "O87": [0.9, 1.51, 9.22], "O88": [6.71, 5.68, 4.5], "O89": [5.95, 3.51, 0.53], "O90": [3.84, 8.76, 1.88], "O91": [2.21, 2.86, 7.22], "O92": [8.91, 5.65, 8.87], "O94": [10.82, 10.91, -0.63], "O95": [8.13, 10.42, 5.53], "O97": [1.06, 9.47, 8.37], "O98": [1.98, 10.4, 0.6], "O100": [10.55, 8.48, 5.83], "O101": [1.84, 11.24, 5.62], "O102": [7.17, 2.12, 5.41], "O103": [10.55, 11.02, 4.05], "O104": [3.6, 0.91, -0.15], "O105": [8.54, 7.06, 0.53], "O106": [3.75, 8.81, 9.42], "O107": [10.86, 4.24, 2.45], "P108": [8.56, 8.24, -0.56]}}]}